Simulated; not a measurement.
{"material": "amorphous Zn₀.₇Sc₀.₃O₁.₁₅ on 4H-SiC", "family": "amorphous insulators on GaN and silicon carbide", "design": {"channel": "4H-SiC", "host": "Zn", "guest": "Sc", "share": 0.3, "nitrogen": 0}, "what": "one cell of amorphous Zn₀.₇Sc₀.₃O₁.₁₅", "formula": "Sc18Zn42O69", "method": "Quenched from the melt with the learned potential PET-MAD, which also gave the vibrations, and relaxed with its cell in r²SCAN (our DFT code). The gap with vibrations is from one snapshot, so its difference from the gap at rest is noisy. A gap is at Γ. It passes over one filled level for every 20 anions, and up to as many empty ones that are spread over fewer than ten atoms. The optical permittivity is from r²SCAN in VASP.", "check_against_measurements": {"summary": "Barriers for holes were compared with 18 photoemission values from three groups, mostly of simple oxides on GaN. A change of insulator within one group's values was 0.63 eV off, against 1.03 eV for predicting no change, but among the metal oxides alone it was hardly better than predicting no change. Barriers for electrons failed the same check (1.6 eV off, no better than no change), and oxynitrides, the interface's own dipole and the other properties are unchecked.", "properties": {"barrier for holes": {"bar": "missed, with an error in a change of 0.63 eV, where 0.5 was allowed and predicting no change gives 1.03", "least_change_taken_as_resolved": "0.65 eV"}}, "failed": {"barrier for electrons": "an error in a change of 1.63 eV, against a bar of 0.50 and 1.60 for predicting no change"}}, "known_limit": "Against 12 measured cases on GaN and SiC, ten of this method's conduction edges were within about 0.8 eV, as often high as low. MgO's was about 3 eV too low, and that of an oxide of Al and Ti 1.5 eV too high. So a change in the barrier for electrons between insulators was no better than predicting none.", "caveats": ["By our own rule, a cell is partly crystallised if its cations' strongest Bragg peak is over half a perfect crystal's. Glassy ones have 0.15 to 0.4 of it, and some lie between.", "The hybrid's gaps of these glasses can miss those of real films by about 2 eV either way. Silica's is 9.9 eV against a measured 8.9 (Afanas'ev and Stesmans, 2000), and MgO's barriers on GaN are 2.3 eV for holes and 0.1 for electrons, against a measured 1.2 and 2.8 (Supardan and colleagues, 2019)."], "quench_ps": 15.3, "partly_crystallised": false, "density_g_cm3": 4.785, "optical_permittivity_zz": 4.037, "gap_ev": {"r2scan": 2.31, "hse06": 3.472, "dielectric_dependent_pbe0": 4.18, "dielectric_dependent_pbe0_with_vibrations": 4.018}, "cations": {"Sc": {"anions_around": 5.667, "median_bond_angstrom": 2.098}, "Zn": {"anions_around": 3.976, "median_bond_angstrom": 1.986}}, "largest_force_left_ev_angstrom": 0.028, "structure_from_learned_potential": {"lattice_angstrom": [[11.759, 0.0, 0.0], [0.0, 11.759, 0.0], [0.0, 0.0, 11.759]], "sites_fractional": [["Zn", 0.7249, 0.6012, 0.3007], ["O", 0.561, 0.6959, 0.0383], ["O", 0.9941, 0.8505, 0.3731], ["O", 0.4026, 0.719, 0.3481], ["Sc", 0.2539, 0.4745, 0.5362], ["O", 0.9816, 0.9816, 0.1752], ["O", 0.8736, 0.8488, 0.8284], ["Zn", 0.4764, 0.7272, 0.1975], ["O", 0.5324, 0.8912, 0.1593], ["Sc", 0.1538, 0.6449, 0.0571], ["Zn", 0.6588, 0.816, 0.0762], ["Zn", 0.2188, 0.3457, 0.7528], ["Zn", 0.2595, 0.7698, 0.283], ["Zn", 0.6264, 0.3036, 0.2655], ["Sc", 0.0246, 0.6703, 0.3648], ["Sc", 0.4637, 0.8583, 0.7705], ["O", 0.6434, 0.1387, 0.3082], ["O", 0.1361, 0.1955, 0.1368], ["Sc", 0.3466, 0.1352, 0.8914], ["Zn", 0.0024, 0.8661, 0.7302], ["O", 0.8123, 0.8411, 0.0749], ["O", 0.3563, 0.415, 0.7102], ["O", 0.5674, 0.358, 0.1295], ["O", 0.4719, 0.2528, 0.8858], ["Sc", 0.4088, 0.822, 0.4875], ["Zn", 0.1854, 0.2318, 0.5097], ["O", 0.5137, 0.7254, 0.5818], ["Zn", 0.1659, 0.4497, 0.2755], ["O", 0.1471, 0.5461, 0.4222], ["O", 0.7473, 0.9422, 0.3201], ["O", 0.9631, 0.1952, 0.7097], ["Sc", 0.0421, 0.1709, 0.2951], ["O", 0.2707, 0.912, 0.1815], ["O", 0.7337, 0.117, 0.8034], ["Zn", 0.8701, 0.3639, 0.2572], ["Zn", 0.7561, 0.4245, 0.4899], ["O", 0.6643, 0.3283, 0.596], ["O", 0.3669, 0.846, 0.9214], ["O", 0.1761, 0.4645, 0.102], ["O", 0.4375, 0.0411, 0.7759], ["Sc", 0.1086, 0.9666, 0.453], ["Zn", 0.9134, 0.5801, 0.1569], ["O", 0.1084, 0.3058, 0.3756], ["O", 0.5065, 0.1683, 0.5761], ["O", 0.0978, 0.8133, 0.9976], ["O", 0.1362, 0.7862, 0.7476], ["Zn", 0.1111, 0.8885, 0.1453], ["O", 0.6232, 0.9125, 0.7453], ["Zn", 0.3483, 0.4903, 0.1191], ["O", 0.7697, 0.3082, 0.3738], ["O", 0.718, 0.5222, 0.9507], ["O", 0.9732, 0.6167, 0.0109], ["Zn", 0.3879, 0.3057, 0.3361], ["O", 0.8634, 0.6896, 0.2771], ["Zn", 0.7968, 0.3912, 0.0339], ["O", 0.1329, 0.3597, 0.6155], ["Zn", 0.3953, 0.9221, 0.0657], ["Zn", 0.7038, 0.4165, 0.7252], ["O", 0.9929, 0.9583, 0.5996], ["O", 0.3269, 0.6691, 0.1193], ["Zn", 0.0189, 0.4277, 0.4442], ["Zn", 0.0757, 0.1264, 0.809], ["Zn", 0.1732, 0.746, 0.5851], ["O", 0.2032, 0.0288, 0.8223], ["O", 0.3257, 0.3167, 0.4959], ["O", 0.0027, 0.6978, 0.5461], ["Zn", 0.7451, 0.8095, 0.7207], ["Zn", 0.8225, 0.9977, 0.8599], ["O", 0.4272, 0.5137, 0.5168], ["O", 0.7576, 0.6421, 0.7073], ["Zn", 0.9141, 0.5982, 0.6464], ["Zn", 0.9766, 0.3667, 0.6807], ["O", 0.5589, 0.4827, 0.7348], ["Zn", 0.2035, 0.8659, 0.8799], ["O", 0.4491, 0.4997, 0.9881], ["Zn", 0.8961, 0.1006, 0.584], ["Zn", 0.5711, 0.9969, 0.2771], ["O", 0.5076, 0.9542, 0.4359], ["Sc", 0.4351, 0.5991, 0.6676], ["Zn", 0.4628, 0.5505, 0.3624], ["Sc", 0.1183, 0.3216, 0.0268], ["O", 0.9059, 0.4537, 0.5538], ["O", 0.1972, 0.2577, 0.8831], ["O", 0.3633, 0.0847, 0.0462], ["O", 0.1597, 0.0565, 0.3246], ["Zn", 0.29, 0.0113, 0.68], ["O", 0.7403, 0.2479, 0.9902], ["O", 0.5375, 0.3344, 0.4059], ["Sc", 0.8726, 0.8652, 0.2427], ["Zn", 0.9083, 0.8348, 0.5126], ["O", 0.3837, 0.145, 0.3092], ["Sc", 0.6036, 0.5233, 0.0826], ["Zn", 0.6431, 0.6062, 0.8321], ["O", 0.9594, 0.3516, 0.9798], ["O", 0.9865, 0.485, 0.2793], ["Zn", 0.9496, 0.1095, 0.0806], ["Zn", 0.6745, 0.9416, 0.4768], ["O", 0.6871, 0.5619, 0.4502], ["Zn", 0.3994, 0.0968, 0.4679], ["O", 0.2377, 0.0783, 0.5413], ["O", 0.9489, 0.0943, 0.9224], ["O", 0.1133, 0.7133, 0.2218], ["O", 0.2607, 0.615, 0.6416], ["O", 0.3399, 0.4501, 0.2766], ["O", 0.7749, 0.4805, 0.1721], ["O", 0.8428, 0.3891, 0.7886], ["O", 0.0197, 0.5321, 0.761], ["Sc", 0.6007, 0.0797, 0.7056], ["Sc", 0.401, 0.6719, 0.9581], ["Sc", 0.6491, 0.2073, 0.4728], ["O", 0.2224, 0.8326, 0.4526], ["Zn", 0.4513, 0.4104, 0.8488], ["O", 0.7258, 0.0775, 0.5634], ["O", 0.5703, 0.591, 0.2418], ["Zn", 0.1556, 0.6187, 0.7779], ["O", 0.7543, 0.8202, 0.551], ["O", 0.9463, 0.1059, 0.4235], ["O", 0.2416, 0.6202, 0.9129], ["O", 0.4949, 0.6878, 0.81], ["O", 0.8956, 0.2063, 0.202], ["Sc", 0.2725, 0.0886, 0.1979], ["Sc", 0.48, 0.3535, 0.5741], ["O", 0.3501, 0.8637, 0.6468], ["Zn", 0.8098, 0.1079, 0.317], ["Sc", 0.8495, 0.2326, 0.8617], ["Zn", 0.6673, 0.6754, 0.5569], ["Zn", 0.5814, 0.2609, 0.0006], ["Zn", 0.9262, 0.5038, 0.8938], ["Zn", 0.9316, 0.7799, 0.977]]}, "structure_after_r2scan": {"lattice_angstrom": [[11.484, 0.023, -0.055], [0.023, 11.835, 0.132], [-0.055, 0.132, 11.898]], "sites_fractional": [["Zn", 0.7215, 0.6163, 0.2992], ["O", 0.5698, 0.6949, 0.038], ["O", 0.9896, 0.8499, 0.3669], ["O", 0.4143, 0.7189, 0.3471], ["Sc", 0.2539, 0.4773, 0.5412], ["O", 0.9863, 0.9841, 0.1737], ["O", 0.8757, 0.8528, 0.8261], ["Zn", 0.4838, 0.7234, 0.195], ["O", 0.5367, 0.8914, 0.1575], ["Sc", 0.155, 0.6442, 0.0575], ["Zn", 0.6586, 0.8223, 0.0643], ["Zn", 0.2103, 0.3433, 0.7503], ["Zn", 0.2666, 0.7666, 0.2825], ["Zn", 0.6221, 0.3075, 0.2674], ["Sc", 0.0256, 0.6717, 0.3605], ["Sc", 0.4582, 0.8573, 0.7655], ["O", 0.6418, 0.1437, 0.3106], ["O", 0.1345, 0.1962, 0.1332], ["Sc", 0.3454, 0.1323, 0.8881], ["Zn", 0.0038, 0.8788, 0.7302], ["O", 0.8107, 0.8718, 0.0491], ["O", 0.3534, 0.4073, 0.708], ["O", 0.568, 0.3561, 0.1274], ["O", 0.4669, 0.2539, 0.8864], ["Sc", 0.4094, 0.822, 0.4832], ["Zn", 0.1797, 0.233, 0.5118], ["O", 0.5104, 0.7249, 0.5822], ["Zn", 0.1681, 0.4581, 0.2788], ["O", 0.1506, 0.5489, 0.4234], ["O", 0.7475, 0.9483, 0.3158], ["O", 0.959, 0.1896, 0.709], ["Sc", 0.0443, 0.1792, 0.2969], ["O", 0.2746, 0.9123, 0.1844], ["O", 0.7301, 0.0907, 0.817], ["Zn", 0.8753, 0.38, 0.2844], ["Zn", 0.7444, 0.4316, 0.4935], ["O", 0.6587, 0.329, 0.5982], ["O", 0.3694, 0.846, 0.9216], ["O", 0.1781, 0.4661, 0.1064], ["O", 0.4362, 0.0406, 0.7726], ["Sc", 0.1082, 0.9657, 0.4451], ["Zn", 0.9073, 0.5771, 0.1497], ["O", 0.1013, 0.3139, 0.3766], ["O", 0.5042, 0.1666, 0.5718], ["O", 0.1004, 0.8137, 0.9984], ["O", 0.1317, 0.7827, 0.7494], ["Zn", 0.1133, 0.8843, 0.1439], ["O", 0.6171, 0.9067, 0.7282], ["Zn", 0.3583, 0.4913, 0.1224], ["O", 0.7705, 0.312, 0.3834], ["O", 0.7321, 0.5343, 0.943], ["O", 0.9739, 0.6183, 0.0108], ["Zn", 0.3835, 0.3075, 0.338], ["O", 0.8561, 0.6977, 0.2564], ["Zn", 0.8222, 0.3291, 0.079], ["O", 0.1234, 0.36, 0.6126], ["Zn", 0.3948, 0.9199, 0.0641], ["Zn", 0.6975, 0.4114, 0.7293], ["O", 0.998, 0.9555, 0.5907], ["O", 0.3314, 0.6688, 0.118], ["Zn", 0.0216, 0.4352, 0.4576], ["Zn", 0.0724, 0.1255, 0.8139], ["Zn", 0.1771, 0.7507, 0.5903], ["O", 0.201, 0.0254, 0.8182], ["O", 0.3203, 0.3189, 0.4951], ["O", 0.0048, 0.694, 0.541], ["Zn", 0.7526, 0.8163, 0.7162], ["Zn", 0.8166, 0.9822, 0.9138], ["O", 0.4281, 0.5133, 0.5209], ["O", 0.7586, 0.6483, 0.7027], ["Zn", 0.9169, 0.5995, 0.6485], ["Zn", 0.9659, 0.3642, 0.6863], ["O", 0.5572, 0.4863, 0.7417], ["Zn", 0.203, 0.8627, 0.8775], ["O", 0.4542, 0.5, 0.9873], ["Zn", 0.9021, 0.0994, 0.581], ["Zn", 0.5731, 0.9986, 0.2734], ["O", 0.5066, 0.9561, 0.4314], ["Sc", 0.4354, 0.5989, 0.6691], ["Zn", 0.4762, 0.5462, 0.3676], ["Sc", 0.1246, 0.3279, 0.0239], ["O", 0.8985, 0.4573, 0.558], ["O", 0.1934, 0.254, 0.8806], ["O", 0.3632, 0.0825, 0.0433], ["O", 0.1621, 0.0611, 0.3213], ["Zn", 0.286, 0.014, 0.6758], ["O", 0.7352, 0.2281, 0.9941], ["O", 0.5371, 0.34, 0.4067], ["Sc", 0.8719, 0.8728, 0.2353], ["Zn", 0.9121, 0.8315, 0.5103], ["O", 0.3856, 0.1501, 0.3055], ["Sc", 0.6211, 0.5173, 0.0754], ["Zn", 0.647, 0.6125, 0.828], ["O", 0.9621, 0.3497, 0.9858], ["O", 0.9851, 0.503, 0.2871], ["Zn", 0.9793, 0.1179, 0.0829], ["Zn", 0.677, 0.9473, 0.4742], ["O", 0.6767, 0.57, 0.4443], ["Zn", 0.3981, 0.0947, 0.4626], ["O", 0.2349, 0.0794, 0.5354], ["O", 0.9514, 0.0931, 0.9298], ["O", 0.117, 0.7157, 0.2211], ["O", 0.2565, 0.612, 0.6478], ["O", 0.3438, 0.4538, 0.2781], ["O", 0.7822, 0.4644, 0.1638], ["O", 0.8353, 0.3717, 0.793], ["O", 0.0087, 0.5258, 0.7719], ["Sc", 0.6032, 0.0724, 0.7049], ["Sc", 0.4051, 0.6717, 0.9581], ["Sc", 0.6491, 0.2088, 0.4744], ["O", 0.2217, 0.829, 0.4478], ["Zn", 0.4468, 0.4116, 0.8511], ["O", 0.7285, 0.0786, 0.5641], ["O", 0.5737, 0.5813, 0.2334], ["Zn", 0.1465, 0.6154, 0.783], ["O", 0.7546, 0.8229, 0.5463], ["O", 0.9482, 0.1057, 0.419], ["O", 0.2412, 0.6203, 0.9145], ["O", 0.4932, 0.6897, 0.8086], ["O", 0.8961, 0.219, 0.2009], ["Sc", 0.2756, 0.0879, 0.1956], ["Sc", 0.4746, 0.3485, 0.5765], ["O", 0.3421, 0.8648, 0.6407], ["Zn", 0.8096, 0.1129, 0.3135], ["Sc", 0.8384, 0.2142, 0.8605], ["Zn", 0.6686, 0.6789, 0.5564], ["Zn", 0.5746, 0.2558, 0.0053], ["Zn", 0.899, 0.4984, 0.9019], ["Zn", 0.9341, 0.7745, 0.9663]]}, "run_times": ["r²SCAN and HSE06 on the channel's crystal in our DFT code (8 atoms): 8 s on 16 vCPUs (Intel Xeon).", "melt, quench and vibrations of the glass with PET-MAD, 6 runs (129 atoms): 2,349 to 2,525 s each on 4 vCPUs (AMD EPYC).", "r²SCAN relaxation of the glass in our DFT code, 6 runs (129 atoms): 140 to 908 s each on 16 vCPUs (AMD EPYC, Intel Xeon).", "levels of the glass in our DFT code, once with HSE06 and twice with dielectric-dependent PBE0, 6 runs (129 atoms): 448 to 1,075 s each on 16 vCPUs (AMD EPYC, Intel Xeon).", "melt and quench of the insulator on the channel with PET-MAD, 10 runs (296 atoms): 788 to 2,627 s each on 16 vCPUs (AMD EPYC, Intel Xeon).", "r²SCAN relaxation of the stack in our DFT code, 10 runs (392 atoms): 225 to 623 s each on 16 vCPUs (AMD EPYC, Intel Xeon)."]}